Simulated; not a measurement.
{"formula": "Mn3Al2Si3", "space_group": "P-1", "property": "electric field gradients and quadrupole couplings", "method": {"name": "r²SCAN", "program": "dft", "known_error": "In our tests on 74 crystals, none a known magnet or with a U, 83 quadrupole couplings lay typically 10% from the measured ones, but small ones can be far off, and in four salts with nearly degenerate d orbitals Fe's Mössbauer splittings were mostly 1.6 to 3 times too large."}, "notes": ["The gradients are for atoms at rest. Vzz is the tensor's principal value of largest size. A coupling is the size of eQVzz/h, for the isotope's tabulated quadrupole moment Q (Stone, IAEA, INDC(NDS)-0833, 2021). A site's number counts its element's sites in the structure's order.", "The gradients are those of the magnetic state, whose order, uneven filling of the orbitals or slight distortion can give a site a gradient or an asymmetry that the structure's symmetry forbids. Where it makes a site's atoms differ, the largest is given. An NQR line leaves out the hyperfine field of that order, which would split it.", "The remaining notes are on the crystal's structure and ground state.", "r²SCAN can give a metal moments that are too large, or that the real one lacks, and can choose the wrong order."], "caution": "Some of these results are doubtful; see the notes after them.", "structure": {"cell": {"a": 4.698, "b": 6.312, "c": 7.54, "alpha": 99.7, "beta": 106.91, "gamma": 101.34}, "sites": [["Mn", "2i", 0.0201, 0.3006, 0.4077], ["Mn", "2i", 0.1263, 0.3269, 0.0625], ["Mn", "2i", 0.3867, 0.0451, 0.2292], ["Al", "2i", 0.0783, 0.6617, 0.275], ["Al", "2i", 0.4084, 0.6787, 0.0213], ["Si", "2i", 0.1658, 0.9882, 0.8817], ["Si", "2i", 0.2754, 0.046, 0.5278], ["Si", "2i", 0.4541, 0.5645, 0.6525]], "relaxed_in": "r²SCAN", "starting_structure": "a guess, made by putting other elements into another crystal's structure, and relaxing or resizing it with learned potentials"}, "values": {"sites": {"Mn1": {"Vzz_1e21_V_per_m2": 2.22, "asymmetry": 0.38, "isotope": "55Mn", "quadrupole_coupling_size_MHz": 17.8, "highest_NQR_line_MHz": 5.18}, "Mn2": {"Vzz_1e21_V_per_m2": -2.39, "asymmetry": 0.47, "isotope": "55Mn", "quadrupole_coupling_size_MHz": 19.1, "highest_NQR_line_MHz": 5.5}, "Mn3": {"Vzz_1e21_V_per_m2": 2.53, "asymmetry": 0.55, "isotope": "55Mn", "quadrupole_coupling_size_MHz": 20.2, "highest_NQR_line_MHz": 5.76}, "Al1": {"Vzz_1e21_V_per_m2": 3.84, "asymmetry": 0.54, "Vzz_axis": "at 66° to its shortest bond (to Mn)", "isotope": "27Al", "quadrupole_coupling_size_MHz": 13.6, "highest_NQR_line_MHz": 3.88}, "Al2": {"Vzz_1e21_V_per_m2": 4.42, "asymmetry": 0.65, "Vzz_axis": "at 71° to its shortest bond (to Mn)", "isotope": "27Al", "quadrupole_coupling_size_MHz": 15.7, "highest_NQR_line_MHz": 4.4}, "Si1": {"Vzz_1e21_V_per_m2": -2.82, "asymmetry": 0.92}, "Si2": {"Vzz_1e21_V_per_m2": -5.16, "asymmetry": 0.24}, "Si3": {"Vzz_1e21_V_per_m2": -4.45, "asymmetry": 0.9}}}, "ground_state": {"method": "r²SCAN", "program": "dft", "energy_above_hull_meV_per_atom": 78, "magnetic_order": "antiferromagnetic"}, "notes_on_the_results": {"notes": ["By Löwdin's projections, Al1's p orbital along the axis of Vzz holds 0.58 electrons, and the two across it 0.79 each on average; Al2's p orbital along the axis of Vzz holds 0.63 electrons, and the two across it 0.81 each on average. These counts move charge from anions to cations, so they compare only between sites with like neighbours, and to about 0.03 electron. In our tests such counts followed large changes of a gradient, but not always those of about 10%.", "At Mn1, Mn2, Mn3, Si1, Si2 and Si3, a coarser mesh of k-points may change the gradient by up to a quarter, or by 0.04 × 10²¹ V/m² where it is small.", "Where the asymmetry is near 1, Vzz's sign and axis say little.", "The remaining notes are on the crystal's structure and ground state.", "Against the structure on which the magnetic orders were first compared, the lowest one's relaxation strains the crystal by up to 3.7% and shifts atoms by up to 0.42 Å."]}, "run_times": {"this_property": ["r²SCAN single point with electric field gradients, 2 runs (32 atoms, spin-polarised): 75 s (162 k-points) and 2.6 min (280 k-points) on 16 vCPUs (AMD EPYC).", "r²SCAN single point (32 atoms, 252 k-points, spin-polarised): 2.4 min on 16 vCPUs (AMD EPYC).", "Together these used 99 vCPU-minutes."]}}